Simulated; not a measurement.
{"material": "amorphous Ta₃₈Ni₂₆B₂₂W₁₄", "family": "amorphous metals", "design": {"base": "Ta", "second": "Ni", "second_percent": 26, "third": "B", "third_percent": 22, "fourth": "W", "fourth_percent": 14}, "nominal_atomic_percent": {"B": 22.0, "Ni": 26.0, "Ta": 38.0, "W": 14.0}, "method": "One cell of this glass, which learned potentials quenched from the melt and DFT then relaxed. One cell's values scatter about the glass's. So fast a quench leaves more disorder than a real glass has, and the composition may really crystallise or unmix. VASP then calculated the cells in r²SCAN at one k-point, without spin. A cell counts as relaxed if no force is over 0.15 eV/Å. A learned potential proposes how the ions follow a strain, and directions in which it slides are pinned. That can leave one cell's modulus a fifth too high. The moduli are Voigt's averages, an upper bound. Neighbours are counted within the mean of their solid-angle shells (but within 0.4 Å of the sum of their covalent radii for a pair of B or P with B, Si, P or Ge), and their means are over the atoms. The mean bond length is over all those pairs. The check against measurements used each kind of bond's median instead, and not this mean. The formation energy is from the elements' crystals and molecules, whose runs had their own cutoff and k-meshes, with no correction.", "check_against_measurements": {"summary": "Against measurements on amorphous metals, this method's mean error, and its root-mean-square error in a change, were: density 3% high and 9% (31 cases); Young's modulus 9% low and 17% (58 cases, and 2 with no value). Over amorphous materials of all sorts, they were 1% high and 2% for 50 bond lengths, and 1% high and 13% for 53 coordination numbers. No formation energy or thermal conductivity was compared. Magnetisations were compared almost only for alloys rich in Fe, Co and Ni. The spins start parallel, so a dilute alloy can keep a moment here and really be no ferromagnet, as Co₄₅Y₅₅ did, with 0.12 T.", "properties": {"density": {"bar": "missed, with an error in a change of 9%, against a bar of 5.5% and 80% for predicting no change", "least_change_taken_as_resolved": "10%"}, "Young's modulus": {"bar": "missed, with an error in a change of 17% (20% among films), against a bar of 11% and 81% for predicting no change", "least_change_taken_as_resolved": "22%"}}}, "atoms_in_the_cell": {"B": 22, "Ni": 26, "Ta": 38, "W": 14}, "density_g_per_cm3": 14.007, "youngs_modulus_gpa": null, "mean_coordination": 11.76, "mean_bond_length_angstrom": 2.689, "formation_energy_ev_per_atom": -0.117, "bulk_modulus_gpa": null, "shear_modulus_gpa": null, "failures": [], "structure_from_the_learned_potential": {"cubic_cell_side_angstrom": 10.998, "positions_angstrom": {"B": [[9.113, 10.754, 10.342], [1.59, 4.908, 5.734], [1.084, 6.358, 2.336], [0.956, 6.424, 5.029], [4.234, 7.548, 4.782], [7.361, 10.297, 9.799], [0.342, 2.576, 3.638], [3.337, 4.906, 9.877], [10.729, 8.45, 9.282], [1.357, 8.383, 10.087], [7.911, 10.113, 5.958], [9.966, 6.793, 9.0], [3.5, 3.39, 8.892], [6.513, 0.169, 8.5], [2.434, 10.378, 2.345], [1.491, 10.027, 5.856], [8.346, 4.571, 1.544], [8.112, 2.325, 4.195], [6.202, 9.27, 2.452], [9.632, 0.918, 0.515], [5.78, 0.014, 1.968], [5.938, 3.609, 6.611]], "Ni": [[10.515, 4.873, 9.264], [0.855, 3.158, 6.113], [0.821, 8.121, 6.152], [6.293, 5.022, 1.449], [10.716, 7.826, 1.86], [0.861, 7.112, 8.364], [9.907, 5.663, 2.238], [0.428, 9.989, 2.598], [4.269, 1.458, 4.429], [0.015, 4.718, 4.34], [9.107, 9.34, 2.907], [5.191, 7.782, 6.603], [7.987, 6.541, 5.94], [7.13, 3.477, 8.163], [6.916, 6.514, 10.634], [3.215, 1.537, 10.103], [3.172, 9.008, 6.269], [9.317, 3.498, 3.067], [4.238, 9.717, 1.557], [6.282, 2.791, 4.84], [3.057, 0.423, 6.39], [4.665, 6.238, 10.864], [2.454, 3.004, 3.479], [10.014, 2.112, 5.073], [9.2, 6.02, 10.941], [5.683, 7.362, 8.878]], "Ta": [[4.32, 9.835, 3.919], [7.056, 2.345, 1.793], [2.673, 10.313, 10.689], [0.114, 1.044, 9.709], [6.987, 8.968, 7.765], [7.9, 7.456, 1.797], [9.854, 2.973, 7.968], [7.847, 10.463, 1.129], [8.642, 8.369, 10.125], [6.996, 8.354, 4.636], [1.785, 8.366, 3.909], [10.039, 10.053, 5.017], [5.085, 7.071, 2.6], [3.867, 1.393, 1.901], [5.741, 8.747, 10.94], [4.276, 10.098, 8.464], [2.852, 5.675, 3.893], [10.54, 5.618, 6.752], [7.806, 1.41, 6.607], [9.58, 8.185, 7.119], [9.208, 10.602, 8.146], [3.22, 7.378, 9.213], [7.103, 0.172, 3.901], [1.706, 0.698, 4.208], [7.922, 1.623, 9.798], [9.668, 0.978, 2.838], [7.955, 5.92, 8.261], [3.116, 5.081, 1.257], [4.884, 3.868, 3.151], [1.033, 1.273, 1.428], [1.579, 3.388, 10.454], [0.664, 6.244, 10.928], [5.563, 10.836, 6.189], [4.954, 5.083, 8.171], [5.014, 3.305, 10.686], [2.488, 7.938, 1.15], [7.545, 5.355, 3.646], [3.572, 3.426, 6.047]], "W": [[9.925, 7.207, 4.287], [0.234, 0.692, 6.717], [7.586, 4.177, 10.435], [1.353, 9.705, 8.193], [2.876, 6.545, 6.442], [5.518, 0.499, 10.698], [8.383, 4.045, 5.872], [5.434, 5.577, 5.385], [1.907, 4.754, 8.104], [5.093, 1.907, 8.106], [9.838, 3.186, 0.401], [2.078, 1.929, 7.96], [10.919, 9.722, 0.152], [0.76, 4.066, 2.01]]}}, "structure_relaxed_by_dft": {"cubic_cell_side_angstrom": 10.995, "positions_angstrom": {"B": [[9.116, 10.735, 10.324], [1.586, 4.9, 5.772], [1.058, 6.401, 2.387], [0.926, 6.416, 5.039], [3.994, 7.489, 4.737], [7.387, 10.288, 9.768], [0.322, 2.537, 3.557], [3.409, 4.875, 9.844], [10.725, 8.427, 9.307], [1.334, 8.365, 10.126], [7.896, 10.2, 6.008], [9.977, 6.79, 9.048], [3.548, 3.375, 8.879], [6.569, 0.196, 8.474], [2.409, 10.348, 2.317], [1.442, 10.018, 5.823], [8.374, 4.513, 1.592], [8.139, 2.293, 4.174], [6.178, 9.187, 2.42], [9.668, 0.862, 0.542], [5.781, 10.968, 1.951], [6.011, 3.549, 6.571]], "Ni": [[10.589, 4.873, 9.248], [0.837, 3.178, 6.235], [0.77, 8.118, 6.186], [6.305, 5.058, 1.427], [10.661, 7.831, 1.87], [0.872, 7.045, 8.387], [9.9, 5.663, 2.259], [0.384, 9.966, 2.599], [4.298, 1.444, 4.363], [0.093, 4.617, 4.363], [9.091, 9.336, 2.937], [5.191, 7.873, 6.392], [7.75, 6.595, 6.034], [7.124, 3.547, 8.228], [6.895, 6.512, 10.562], [3.276, 1.533, 10.149], [3.11, 9.036, 6.329], [9.362, 3.489, 3.096], [4.247, 9.704, 1.538], [6.301, 2.841, 4.752], [3.105, 0.473, 6.326], [4.673, 6.235, 10.827], [2.421, 2.963, 3.496], [10.061, 2.136, 5.078], [9.189, 6.011, 10.954], [5.632, 7.35, 8.792]], "Ta": [[4.335, 9.723, 3.925], [7.04, 2.349, 1.838], [2.645, 10.287, 10.633], [0.128, 1.043, 9.725], [6.95, 8.937, 7.759], [7.891, 7.441, 1.786], [9.841, 2.981, 7.975], [7.846, 10.439, 1.128], [8.626, 8.38, 10.118], [7.204, 8.466, 4.627], [1.761, 8.363, 3.95], [10.006, 10.058, 5.1], [5.082, 7.047, 2.67], [3.858, 1.315, 1.892], [5.737, 8.758, 10.904], [4.312, 10.133, 8.452], [2.793, 5.601, 3.879], [10.486, 5.643, 6.733], [7.796, 1.511, 6.637], [9.537, 8.191, 7.172], [9.191, 10.655, 8.123], [3.211, 7.452, 9.254], [7.065, 0.207, 3.896], [1.689, 0.657, 4.186], [7.921, 1.626, 9.84], [9.668, 0.937, 2.859], [7.995, 5.931, 8.298], [3.099, 5.143, 1.186], [4.856, 3.868, 3.058], [1.008, 1.291, 1.437], [1.637, 3.372, 10.456], [0.642, 6.264, 10.977], [5.57, 10.86, 6.173], [4.948, 5.107, 8.068], [5.085, 3.263, 10.668], [2.503, 7.949, 1.16], [7.569, 5.384, 3.638], [3.613, 3.455, 5.991]], "W": [[9.871, 7.161, 4.349], [0.289, 0.73, 6.756], [7.641, 4.218, 10.485], [1.292, 9.652, 8.176], [2.846, 6.561, 6.477], [5.544, 0.503, 10.697], [8.406, 4.042, 5.785], [5.404, 5.607, 5.318], [1.936, 4.744, 8.121], [5.127, 1.881, 8.074], [9.864, 3.17, 0.423], [2.143, 1.894, 7.981], [10.912, 9.736, 0.164], [0.787, 4.115, 2.009]]}}, "notes_on_the_results": {"why_null": "Values of youngs_modulus_gpa, bulk_modulus_gpa and shear_modulus_gpa that aren't known to be sound are left out."}, "run_times": ["melt and quench on the learned potential PET-MAD-S 1.6, 6 runs (100 atoms): 3,791 to 5,206 s each on 4 vCPUs (Intel Xeon).", "r²SCAN relaxation in VASP, 6 runs (100 atoms): 606 to 3,082 s each on 16 vCPUs (AMD EPYC, Intel Xeon).", "r²SCAN elastic constants in VASP, 6 runs (100 atoms): 1,368 to 2,023 s each on 16 vCPUs (AMD EPYC, Intel Xeon)."]}